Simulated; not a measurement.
{"formula": "PdCrSe4", "space_group": "C2/m", "property": "electric field gradients and quadrupole couplings", "method": {"name": "r²SCAN+rVV10", "program": "dft", "known_error": "In our tests on 74 crystals, none a known magnet or with a U, 83 quadrupole couplings lay typically 10% from the measured ones, but small ones can be far off, and in four salts with nearly degenerate d orbitals Fe's Mössbauer splittings were mostly 1.6 to 3 times too large."}, "notes": ["The gradients are for atoms at rest. Vzz is the tensor's principal value of largest size. A coupling is the size of eQVzz/h, for the isotope's tabulated quadrupole moment Q (Stone, IAEA, INDC(NDS)-0833, 2021). A site's number counts its element's sites in the structure's order.", "The gradients are those of the magnetic state, whose order, uneven filling of the orbitals or slight distortion can give a site a gradient or an asymmetry that the structure's symmetry forbids. Where it makes a site's atoms differ, the largest is given. An NQR line leaves out the hyperfine field of that order, which would split it.", "The remaining notes are on the crystal's structure and ground state.", "Without a U, r²SCAN+rVV10 can turn an insulating sulfide or selenide with moments into a metal, as r²SCAN did GaV₄S₈ in our tests, though most such metals had no gap in HSE06 either.", "r²SCAN+rVV10 can give a metal moments that are too large, or that the real one lacks, and can choose the wrong order."], "caution": "Some of these results are doubtful; see the notes after them.", "structure": {"cell": {"a": 12.227, "b": 3.658, "c": 6.319, "beta": 120.37}, "sites": [["Pd", "2a", 0, 0, 0], ["Cr", "2d", 0, 0.5, 0.5], ["Se", "4i", 0.1275, 0, 0.4612], ["Se", "4i", 0.371, 0, 0.042]], "relaxed_in": "r²SCAN+rVV10", "starting_structure": "a calculated one from the Alexandria database"}, "values": {"sites": {"Pd": {"Vzz_1e21_V_per_m2": null}, "Cr": {"Vzz_1e21_V_per_m2": 1.41, "asymmetry": 0.47, "Vzz_axis": "at 62° to its shortest bond (to Se)", "isotope": "53Cr", "quadrupole_coupling_size_MHz": 5.11, "highest_NQR_line_MHz": 2.65}, "Se1": {"Vzz_1e21_V_per_m2": 19.4, "asymmetry": 0.32}, "Se2": {"Vzz_1e21_V_per_m2": -21.0, "asymmetry": 0.25}}}, "ground_state": {"method": "r²SCAN+rVV10", "program": "dft", "energy_above_hull_meV_per_atom": 34, "magnetic_order": "antiferromagnetic"}, "notes_on_the_results": {"notes": ["In 10²¹ V/m², Vzz comes out as +1.9 (asymmetry 0.53) at Pd. That isn't given as a value, since it's what is left of large parts that cancel, on which our codes have disagreed.", "By Löwdin's projections, Cr's d orbitals hold 4.80 electrons, and dxy + dx²−y² − (dxz + dyz)/2 − dz² is +0.04, with z along the axis of Vzz. These counts move charge from anions to cations, so they compare only between sites with like neighbours, and to about 0.03 electron. A positive imbalance makes Vzz more positive, but uneven p orbitals, which aren't counted, often outweigh it.", "At Se1 and Se2, a coarser mesh of k-points may change the gradient by up to a quarter, or by 0.04 × 10²¹ V/m² where it is small."]}, "run_times": {"this_property": ["r²SCAN+rVV10 single point with electric field gradients, 2 runs (12 atoms, spin-polarised): 47 s (432 k-points) and 66 s (756 k-points) on 16 vCPUs (AMD EPYC).", "r²SCAN+rVV10 single point (12 atoms, 384 k-points, spin-polarised): 50 s on 16 vCPUs (Intel Xeon).", "Together these used 43 vCPU-minutes."]}}